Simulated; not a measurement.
{"formula": "AgPuTe2", "space_group": "P-42_1m", "property": "refractive index and optical absorption", "method": {"name": "r²SCAN+rVV10 by independent particles, moved to HSE06's gap, without excitons, local fields, phonons or spin–orbit coupling", "program": "dft", "known_error": "In our test on PbTe, whose gap spin–orbit coupling nearly closes, this method falsely made it a solar cell of 28% efficiency."}, "notes": ["Spin–orbit coupling, which is left out, splits a partly filled f shell, and may change the gap and this spectrum markedly.", "The onsets share the error of HSE06's gap. We have no test on such magnets, and in our tests on four magnetic dioxides of actinides HSE06 missed the measured gap by 0.3 eV on average.", "The remaining notes are on the crystal's structure and ground state.", "A partly filled 5f shell has several states in r²SCAN, and a calculation can end in one that is up to 0.1 eV per atom above the lowest, with another gap and another ranking of the magnetic orders.", "The ground state's two gaps alone don't show whether spin–orbit coupling has inverted the bands.", "With spin–orbit coupling a gap in r²SCAN+rVV10 is usually too narrow, unless the bands are inverted, so it needn't be nearer the real one than the gap without.", "r²SCAN+rVV10 can choose the wrong magnetic order, or give one to a crystal that really has none."], "caution": "Some of these results are doubtful; see the notes after them.", "structure": {"cell": {"a": 7.205, "c": 4.713}, "sites": [["Ag", "2a", 0, 0, 0], ["Pu", "2c", 0, 0.5, 0.2041], ["Te", "4e", 0.2021, 0.7021, 0.7165]], "relaxed_in": "r²SCAN+rVV10", "starting_structure": "a calculated one from the Alexandria database"}, "values": {"refractive_index_at_long_wavelengths": 3.1, "electronic_permittivity": 9.63, "refractive_index_at_589_nm": 3.16, "refractive_index_at_589_nm_by_polarisation": {"across c": 3.3, "along c": 2.88}, "birefringence_at_long_wavelengths": 0.047, "birefringence_at_589_nm": 0.419, "abbe_number": null, "onset_of_direct_absorption_at_1_per_μm_eV": 1.5, "onset_above_band_gap_eV": 0.27, "onset_of_direct_absorption_at_10_per_μm_eV": 1.72, "direct_absorption_at_589_nm_per_μm": 22, "efficiency_of_an_ideal_solar_cell_0.5_μm_thick_by_direct_absorption_percent": 25.5}, "ground_state": {"method": "r²SCAN+rVV10", "program": "dft", "energy_above_hull_meV_per_atom": 33, "magnetic_order": "ferromagnetic", "kind_of_order_is_decided_in_this_method": false}, "notes_on_the_results": {"notes": ["Spin–orbit coupling takes much of r²SCAN+rVV10's gap, so this spectrum, which lacks it, may be far from the real one.", "Every transition is moved up by 0.75 eV, which makes the least direct gap 1.22 eV, as in HSE06. That is also its band gap.", "The transition across r²SCAN+rVV10's least direct gap, at Γ, is forbidden or nearly so: its Kane energy 2|p|²/m is under 0.01 eV. The first transition at that point whose mean Kane energy is 1 eV or more lies 1.37 eV higher.", "The polarisations' onsets lie close together: their spread, from where one reaches 1 per μm to where all do, is 0.05 eV.", "Up to 8 eV, the mean ε₂, smoothed by 0.1 eV, has peaks of 6.6 at 2.0 eV and 12 at 4.3 eV.", "Light of 589 nm lies above the direct gap, so the index there is the real part of a complex one, which we haven't tested and which can change fast with the wavelength. The mean index doesn't rise from 656 nm to 486, where it is 3.64 and 3.18, so it has no Abbe number.", "Sunlight (AM1.5G) offers 38.9 mA/cm² above the band gap of 1.22 eV, of which a film 500 nm thick on a mirror, with no reflection at its front, absorbs 30.1. With only the radiative loss of a perfect absorber with that gap, a film's efficiency would be 25.5%. That is as uncertain as the absorption near the edge.", "The shift exceeds the gap that it corrects, so the strength of the absorption near the edge is uncertain. Where that absorption is strong, the index is uncertain too, even at long wavelengths. In a magnet one shift for all transitions is crude, and those within an ion's own shell, which colour many such crystals, are missing. Its magnetic order, with its orbitals, has less symmetry than the given structure, and so adds to any difference between polarisations. Domains, or warmth, would average that part out. With Pu, spin–orbit coupling could lower the edge by anything from almost nothing to about 1.2 eV, and no value from this spectrum is corrected for that. If p, d or f levels of Pu and Te form a band edge, spin–orbit coupling mixes them, which can brighten a weak or forbidden transition, though not one that parity forbids. r²SCAN+rVV10 misplaces the f levels of Pu, so the transitions from or to them are unreliable.", "The remaining notes are on the crystal's structure and ground state.", "The ground state's moments on plutonium are the spins alone, without the orbital moments that spin–orbit coupling brings. The real moments on plutonium, and their order, may be quite different, or they may vanish.", "In r²SCAN+rVV10, a gap as narrow as this crystal's is often half the real one, or less."]}, "run_times": {"this_property": ["HSE06 single point with band energies, 2 runs (8 atoms, 36 k-points, bands at 10 k-points, spin-polarised): 25 to 74 min each on 16 vCPUs (Intel Xeon).", "PBEsol+U single point, 2 runs (8 atoms, 12 k-points, spin-polarised): 14 to 42 s each on 4 vCPUs (Intel Xeon).", "PBEsol+U search for the lowest filling of the orbitals (8 atoms, 12 k-points, spin-polarised, light settings): 3.4 min on 4 vCPUs (Intel Xeon).", "r²SCAN+rVV10 single point with independent-particle optics, 2 runs (8 atoms, 160 k-points, spin-polarised): 6.1 min (1 k-point for the optics, 36 empty bands) and 20 min (68 empty bands, k·p interpolation between the k-points) on 16 vCPUs (Intel Xeon).", "Together these used 34 vCPU-hours."]}}